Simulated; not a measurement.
{"formula": "Nb2SnC", "space_group": "P6_3/mmc", "property": "relaxed structure and formation energy", "method": {"name": "r²SCAN", "program": "dft", "known_error": "On alloys and other crystals with few anions or none in our tests, it missed measured formation enthalpies by 0.05 eV per atom and volumes by 1.5% on average. Its competing phases and elements may have used one too. Put on one zero, their energies agreed within 0.13 meV per atom in nine of ten, but about one magnetic run in fifty ended in another state."}, "notes": ["A learned potential took the relaxation's first steps, and DFT finished it. No distortion of lower symmetry was looked for, except any that an order of spins or orbitals brings, so the crystal may be unstable against one.", "The values with spin–orbit coupling rest on a further run, with no atom moved. All the others leave it out.", "The hull is built from a list of measured and predicted phases of these elements, in the same method. Most of those were relaxed by a learned potential and then loosely by DFT, which in a few left the potential's cell as it was.", "In our tests the cohesive energies of 22 transition metals missed by 0.4 eV per atom on average, and a compound carries its elements' errors in proportion.", "The states at the Fermi level are averaged over about 0.1 eV.", "Our list of phases has no other structure of this formula, so none was compared.", "r²SCAN puts grey tin, the reference for Sn, about 0.1 eV per atom too far below white tin, the metal (against the real difference in Mehl et al., arXiv:2010.07168). So a metal's formation energy can be about 0.1 eV too high for each Sn atom, as our fit to measured intermetallics also finds, with a wide scatter. That changes its energy above the hull only where elemental Sn is a competing phase."], "values": {"formation_energy_eV_per_atom": -0.486, "energy_above_hull_meV_per_atom": 0, "cohesive_energy_eV_per_atom": 6.42, "band_gap_eV": 0.0, "states_at_fermi_level_per_eV_per_atom": 0.41, "unenhanced_sommerfeld_coefficient_mJ_per_K2_per_mol_of_atoms": 0.96, "density_g_per_cm3": 8.26, "volume_Å3_per_atom": 15.91, "magnetic_order": "none", "formation_energy_with_spin_orbit_eV_per_atom": -0.487, "band_gap_with_spin_orbit_eV": 0.0, "states_at_fermi_level_with_spin_orbit_per_eV_per_atom": 0.41, "dimensions_of_bonding": 3, "is_polar": false, "nearest_neighbours_Å": {"Nb–C": 2.2, "Nb–Sn": 2.98}, "neighbours": {"Nb": "3 C at 2.20 Å, 9 Nb (3 at 2.95 and 6 at 3.26 Å) and 3 Sn at 2.98 Å", "Sn": "6 Nb at 2.98 Å and 6 Sn at 3.26 Å [anticuboctahedron]", "C": "6 Nb at 2.20 Å [CNb₆ octahedron, angles 84 to 96°]"}, "lowest_mixture_of_other_formulas": [{"formula": "Nb6C5", "space_group": "P3_112", "share_of_atoms": 0.55, "formation_energy_eV_per_atom": -0.702, "structure_is_by_analogy": true}, {"formula": "Nb6Sn5", "space_group": "Immm", "share_of_atoms": 0.236, "formation_energy_eV_per_atom": -0.183, "structure_is_from": "the Materials Project"}, {"formula": "NbSn2", "space_group": "Fddd", "share_of_atoms": 0.214, "formation_energy_eV_per_atom": -0.114, "structure_is_from": "the Materials Project"}], "energy_above_that_mixture_meV_per_atom": -32}, "measured": ["The measured bulk modulus is 180 GPa, at room temperature, by x-ray diffraction under pressure, on a powder (Manoun et al., Solid State Communications, 2009).", "The measured isotropic Young's modulus is 216 GPa, on a dense polycrystal of 92–94% purity (El-Raghy et al., Journal of the European Ceramic Society, 2000).", "The measured hardness is 3.8 GPa, a Vickers hardness (quoted by Hadi et al., 2020).", "The measured Debye temperature is 380 K (quoted by Hadi et al., RSC Advances, 2020).", "Measured: Sommerfeld coefficient 1.43 mJ/(K²·mol of atoms) (MAX phase, low-temperature heat capacity).", "Measured: Sommerfeld coefficient 0.787 mJ/(K²·mol of atoms) (MAX phase, low-temperature heat capacity).", "Measured: band gap 0 eV (a metal, no gap).", "Measured: density 8.4 g/cm³.", "Measured: density 8.4 g/cm³ (theoretical density from lattice parameters)."], "structure": {"cell": {"a": 3.265, "c": 13.789}, "sites": [["Nb", "4f", "1/3", "2/3", 0.5824], ["Sn", "2c", "1/3", "2/3", 0.25], ["C", "2a", 0, 0, 0]], "relaxed_in": "r²SCAN", "before_relaxation": {"source": "a calculated one from the Materials Project", "space_group": "P6_3/mmc", "cell": {"a": 3.283, "c": 13.769}, "sites": [["Nb", "4f", "1/3", "2/3", 0.5833], ["Sn", "2c", "1/3", "2/3", 0.25], ["C", "2a", 0, 0, 0]]}}, "notes_on_the_results": {"notes": ["Through its 3 C, Nb shares edges with 3 Nb, and corners with 9 Nb (Nb–C–Nb 96 to 180°). That count leaves out Sn.", "The formation energy is relative to bcc Nb, grey Sn and graphite.", "The relaxed crystal is itself among the listed phases, one from the Materials Project, and the Materials Project or the COD lists a sample in its space group.", "No lower state came from starting with parallel spins."]}, "run_times": {"relaxation_and_ground_state": ["r²SCAN single point, 5 runs (8 atoms): from 6 s (98 k-points, spin-polarised) to 21 s (900 k-points) on 4 vCPUs, summing to 52 s.", "r²SCAN relaxation, 2 runs (8 atoms, 4 steps): 15 s (432 k-points) and 22 s (900 k-points) on 4 vCPUs (Intel Xeon Platinum 8488C).", "r²SCAN single point with band energies (8 atoms, 432 k-points, bands at 150 k-points): 11 s on 4 vCPUs (AMD EPYC 9R45).", "r²SCAN single point with density of states (8 atoms, 243 k-points, 1,944-point k-mesh for the density of states): 21 s on 4 vCPUs (Intel Xeon Platinum 8259CL).", "r²SCAN+SOC single point with density of states (8 atoms, 243 k-points, 1,944-point k-mesh for the density of states): 28 s on 4 vCPUs (AMD EPYC 9R45).", "Together these used 9.9 vCPU-minutes."]}}